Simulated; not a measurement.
{"material": "amorphous Sn₆₄Ga₂₇Zn₉ oxide", "family": "amorphous oxide semiconductors", "design": {"base": "Sn", "second": "Zn", "second_percent": 9, "third": "Ga", "third_percent": 27, "fourth": null, "fourth_percent": 0}, "nominal_atomic_percent": {"Ga": 9.73, "O": 63.96, "Sn": 23.06, "Zn": 3.24}, "method": "One cell of this glass, which learned potentials quenched from the melt and DFT then relaxed. One cell's values scatter about the glass's. Springs kept the hot anions from pairing. So fast a quench leaves more disorder than a real glass has, and the composition may really crystallise or unmix. VASP then calculated the cells in r²SCAN+rVV10 at one k-point, without spin. A cell counts as relaxed if no force is over 0.15 eV/Å. A learned potential proposes how the ions follow a strain or a field, and directions in which it slides are pinned. That can leave one cell's modulus a fifth too high. The moduli are Voigt's averages, an upper bound. Neighbours are counted within 1.32 times the cation's usual distance to its three nearest anions, and their means are over the cations. The mean bond length averages each kind of bond's median. The formation energy is from the elements' crystals and molecules, whose runs had their own cutoff and k-meshes, with no correction. The electrons' responses are plain r²SCAN's. ε∞ is from our DFT code, by perturbation theory on a 3×3×3 mesh, with the cells as VASP had relaxed them. The ions' part of κ is VASP's, with Born charges from a finite field at one k-point. The spectrum is VASP's, of independent electrons on a 3×3×3 mesh, with the empty bands raised by HSE06's shift. Tauc's line is fitted where α is 30,000 to 200,000 per cm, and no gap is given where it ends well below the cells' lowest transitions. The index is at 633 nm, from our DFT code's ε∞, with that spectrum's dispersion.", "check_against_measurements": {"summary": "Against measurements on dense films and bulk glasses of oxides and oxynitrides, this method's mean error, and its root-mean-square error in a change, were: density 1% low and 5% (45 cases); Young's modulus 18% low and 21% (29 cases); index 1% high and 3% (34 cases); dielectric constant κ 3% low and 37% (76 cases); Tauc gap 13% low and 23% (31 cases, and 1 with no value). Over amorphous materials of all sorts, they were 1% high and 2% for 50 bond lengths, and 1% high and 13% for 53 coordination numbers. No formation energy or thermal conductivity was compared. Those cases had ε∞ from VASP's finite field at one k-point, so the index and κ with our DFT code's ε∞ haven't been compared with measurements.", "properties": {"density": {"bar": "met", "least_change_taken_as_resolved": "12%"}, "Young's modulus": {"bar": "missed, with an error in a change of 21% (23% among films), against a bar of 11% and 64% for predicting no change", "least_change_taken_as_resolved": "26%"}, "refractive index": {"bar": "missed, with an error in a change of 4.1% among films, against a bar of 3.5% and 19% for predicting no change", "least_change_taken_as_resolved": "7%"}, "dielectric constant κ": {"bar": "missed, with an error in a change of 37% (45% among films), against a bar of 15% and 90% for predicting no change", "least_change_taken_as_resolved": "57%"}, "mean bond length": {"bar": "missed, with an error in a change of 2.7% among films, against a bar of 2% and 22% for predicting no change", "least_change_taken_as_resolved": "4%"}, "mean coordination number": {"bar": "missed, with an error in a change of 13% (15% among films), against a bar of 10% and 69% for predicting no change", "least_change_taken_as_resolved": "17%"}}}, "atoms_in_the_cell": {"Ga": 10, "O": 65, "Sn": 23, "Zn": 4}, "density_g_per_cm3": 6.133, "youngs_modulus_gpa": 125.006, "mean_coordination": 5.351, "mean_bond_length_angstrom": 2.019, "formation_energy_ev_per_atom": -1.783, "static_dielectric_constant": 13.894, "refractive_index": 2.077, "bulk_modulus_gpa": 102.507, "shear_modulus_gpa": 48.2, "electronic_dielectric_constant": 4.116, "hse06_gap_between_levels_at_gamma_ev": 2.473, "failures": [], "structure_from_the_learned_potential": {"cubic_cell_side_angstrom": 10.87, "positions_angstrom": {"Ga": [[3.001, 10.792, 8.856], [3.025, 3.394, 5.794], [3.932, 1.393, 3.069], [9.352, 5.865, 2.398], [6.926, 7.073, 1.889], [1.23, 5.156, 1.976], [2.115, 8.117, 7.433], [0.067, 8.314, 1.883], [5.372, 9.059, 6.604], [3.445, 3.379, 0.99]], "O": [[7.437, 9.018, 2.124], [0.384, 3.569, 9.89], [5.576, 0.893, 3.833], [4.025, 3.023, 4.117], [1.854, 1.801, 6.1], [0.464, 9.055, 0.015], [4.989, 4.186, 1.695], [4.179, 1.307, 9.161], [9.375, 3.735, 4.789], [8.742, 9.869, 10.548], [10.513, 5.978, 8.789], [4.086, 1.634, 1.232], [0.73, 9.638, 5.23], [6.794, 10.481, 6.627], [0.368, 8.774, 8.18], [2.356, 6.945, 8.948], [8.123, 6.768, 3.435], [5.42, 6.586, 2.954], [9.068, 8.636, 5.709], [7.07, 0.985, 9.129], [5.776, 3.093, 10.262], [6.727, 7.412, 0.032], [1.339, 6.028, 0.323], [3.323, 9.373, 9.968], [4.589, 2.663, 6.773], [7.992, 3.759, 8.129], [7.114, 1.479, 1.151], [3.179, 4.086, 10.203], [1.389, 0.646, 9.304], [10.112, 9.809, 2.565], [6.359, 5.294, 5.315], [2.456, 0.564, 3.601], [2.863, 7.834, 4.509], [8.684, 3.436, 10.651], [9.343, 0.149, 8.07], [10.344, 4.398, 1.982], [8.897, 6.064, 6.347], [5.182, 5.129, 8.373], [3.939, 7.823, 6.96], [7.735, 5.427, 1.332], [9.519, 1.704, 2.172], [7.313, 2.339, 5.659], [8.585, 8.205, 8.586], [2.463, 9.971, 7.31], [4.367, 10.596, 5.873], [9.967, 1.186, 4.896], [1.89, 8.281, 1.871], [3.977, 7.327, 0.591], [10.372, 2.642, 7.55], [2.406, 3.839, 7.83], [2.784, 5.626, 2.929], [5.873, 10.18, 0.384], [0.25, 6.498, 3.233], [1.374, 4.194, 5.104], [6.146, 8.604, 4.809], [8.019, 0.105, 3.64], [9.978, 1.227, 10.423], [1.009, 6.914, 6.454], [5.709, 9.295, 8.622], [9.645, 7.239, 1.146], [6.479, 7.428, 6.939], [4.42, 9.426, 2.543], [7.021, 3.472, 3.09], [1.681, 3.319, 1.585], [3.688, 5.228, 5.466]], "Sn": [[8.367, 2.187, 3.905], [0.051, 2.779, 5.653], [9.832, 10.093, 4.558], [1.744, 6.208, 4.708], [10.647, 10.284, 9.48], [8.539, 10.798, 1.482], [1.529, 5.133, 9.357], [8.788, 2.061, 8.852], [5.226, 4.63, 3.672], [6.13, 9.895, 3.326], [7.605, 9.994, 8.44], [6.954, 3.627, 1.016], [10.029, 7.397, 7.339], [5.185, 8.559, 10.423], [7.605, 7.209, 5.278], [2.124, 7.898, 10.752], [10.534, 2.814, 0.764], [4.976, 6.111, 6.741], [5.594, 1.115, 10.671], [3.636, 7.618, 2.69], [4.372, 3.391, 8.721], [2.347, 10.729, 5.413], [5.736, 1.212, 5.918]], "Zn": [[1.185, 2.339, 8.465], [9.138, 4.814, 9.254], [7.997, 4.222, 6.245], [8.619, 7.84, 10.519]]}}, "structure_relaxed_by_dft": {"cubic_cell_side_angstrom": 10.859, "positions_angstrom": {"Ga": [[2.999, 10.776, 8.846], [3.02, 3.398, 5.788], [3.921, 1.385, 3.055], [9.33, 5.843, 2.397], [6.927, 7.076, 1.88], [1.225, 5.15, 1.986], [2.115, 8.103, 7.433], [0.065, 8.291, 1.889], [5.362, 9.055, 6.597], [3.441, 3.382, 0.989]], "O": [[7.423, 9.019, 2.112], [0.384, 3.551, 9.879], [5.574, 0.908, 3.824], [4.023, 3.02, 4.118], [1.849, 1.798, 6.104], [0.46, 9.032, 0.013], [4.987, 4.187, 1.69], [4.17, 1.311, 9.147], [9.371, 3.742, 4.775], [8.728, 9.852, 10.527], [10.497, 5.968, 8.776], [4.081, 1.628, 1.217], [0.722, 9.619, 5.213], [6.793, 10.483, 6.615], [0.368, 8.768, 8.168], [2.356, 6.926, 8.946], [8.122, 6.779, 3.434], [5.418, 6.59, 2.954], [9.054, 8.631, 5.708], [7.069, 0.982, 9.126], [5.773, 3.09, 10.249], [6.722, 7.4, 0.014], [1.333, 6.016, 0.328], [3.313, 9.349, 9.95], [4.593, 2.669, 6.774], [7.972, 3.748, 8.124], [7.098, 1.461, 1.15], [3.174, 4.097, 10.191], [1.382, 0.638, 9.288], [10.09, 9.793, 2.562], [6.353, 5.285, 5.308], [2.424, 0.588, 3.602], [2.862, 7.847, 4.515], [8.68, 3.423, 10.653], [9.344, 0.159, 8.054], [10.33, 4.375, 1.991], [8.894, 6.053, 6.333], [5.175, 5.131, 8.377], [3.942, 7.805, 6.964], [7.719, 5.418, 1.327], [9.504, 1.698, 2.171], [7.314, 2.335, 5.652], [8.58, 8.198, 8.564], [2.469, 9.956, 7.295], [4.362, 10.592, 5.844], [9.974, 1.188, 4.887], [1.896, 8.279, 1.875], [3.976, 7.314, 0.599], [10.361, 2.652, 7.544], [2.403, 3.846, 7.815], [2.797, 5.623, 2.931], [5.844, 10.159, 0.385], [0.253, 6.5, 3.228], [1.365, 4.196, 5.089], [6.139, 8.595, 4.805], [8.007, 0.106, 3.659], [9.973, 1.21, 10.433], [1.008, 6.901, 6.445], [5.699, 9.302, 8.608], [9.625, 7.218, 1.135], [6.485, 7.421, 6.944], [4.408, 9.446, 2.557], [7.02, 3.473, 3.083], [1.678, 3.297, 1.595], [3.681, 5.235, 5.47]], "Sn": [[8.363, 2.19, 3.898], [0.05, 2.784, 5.648], [9.812, 10.087, 4.554], [1.753, 6.207, 4.705], [10.635, 10.265, 9.472], [8.531, 10.785, 1.47], [1.513, 5.124, 9.346], [8.789, 2.063, 8.853], [5.215, 4.632, 3.663], [6.129, 9.896, 3.331], [7.606, 9.988, 8.423], [6.946, 3.617, 1.012], [10.021, 7.387, 7.325], [5.176, 8.538, 10.397], [7.598, 7.199, 5.276], [2.122, 7.88, 10.748], [10.543, 2.799, 0.772], [4.985, 6.103, 6.739], [5.588, 1.105, 10.652], [3.639, 7.628, 2.695], [4.365, 3.391, 8.718], [2.335, 10.714, 5.406], [5.729, 1.22, 5.905]], "Zn": [[1.201, 2.324, 8.432], [9.117, 4.811, 9.253], [7.989, 4.217, 6.241], [8.617, 7.816, 10.493]]}}, "run_times": ["melt and quench on the learned potential PET-MAD-S 1.6, 6 runs (100 to 103 atoms): 2,400 to 3,637 s each on 16 vCPUs (AMD EPYC, Intel Xeon).", "r²SCAN response to a field in our DFT code, 4 runs (100 to 102 atoms): 27 to 29 s each on one H100."]}